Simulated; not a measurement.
{"reaction": "Rh(allyl)3 + NH3 → Rh(allyl)2(NH2) + propene", "what": "Exchange of allyl in tris(allyl)rhodium with NH3, in the gas", "ligands": {"allyl": "allyl", "NH2": "amido"}, "about": "Each species is calculated as one uncharged molecule in vacuum, in its lowest form found, whatever its form in a real solid, liquid or vapour. Molecules are chosen to fill series, and some have never been made.", "series": ["Exchange of X in RhX3 with NH3, in the gas"], "method": {"program": "The DFT code, in Gaussian basis sets, with all electrons and scalar relativity (X2C).", "structures": "Shapes, conformers and spins were searched with the learned potential OrbMol-v2. The lowest few of each spin were then relaxed in PBE0-D3(BJ), which also gave the harmonic vibrations. That used x2c-TZVPPall on C and H, and the energies' basis on other atoms.", "energies": "Single points on those structures, each with a search for lower electronic states, in x2c-TZVPPall (quadruple zeta from K on) with added diffuse functions, and with no counterpoise correction. Open shells are unrestricted, and so is a singlet where that lowers it. Each species has the spin that is lowest in ωB97M-V, which is the main method. ωB97M(2) is a double hybrid. Its second-order term can fail badly for a partly filled d shell, above all in the first row.", "CCSD(T)": "On restricted Hartree–Fock orbitals, in x2c-TZVPPall, plus MP2's change on going to x2c-QZVPPall with added diffuse functions. Hf to Hg instead have cc-pwCVTZ-PP and cc-pwCVQZ-PP, with core potentials. The valence is correlated, with any shells just under it, and the rest is frozen. It isn't extrapolated to a complete basis.", "thermal_terms": "An ideal gas at 1 bar, of rigid rotors with PBE0-D3(BJ)'s unscaled harmonic vibrations. The entropy of modes under about 100 cm⁻¹ is damped by Grimme's formula. Only one conformer counts, so entropies and free energies of floppy molecules are rough. All the methods share these terms, and the spin–orbit shift.", "charges_and_bond_orders": "Intrinsic charges and spin populations come from the DFT code's own form of intrinsic atomic orbitals, and bond orders are Wiberg–Mayer indices in similar orbitals.", "spin_orbit_coupling": "Its shift is that of self-consistent two-component PBE0, in a triple-zeta basis with spin–orbit core potentials on heavy atoms. A light degenerate radical has its first-order lowering instead, and a free F, Cl or Br atom has its hydride's shift plus that lowering (an atom's from the DFT code's built-in PBE atom)."}, "check_against_measurements": "This reaction counts as unchecked, as the check had too few cases like it. On 30 measured exchange enthalpies (nearly all the mean, per ligand, of replacing all of a centre's halides, methyls or hydrides with HF or water), ωB97M-V is off by a mean of 5 kJ/mol (11%), and passes the marks that were set beforehand.", "check_of_the_search": "Of 139 random reactions that were searched again, with 2.5 times the effort and other random starts, 0 of 263 species and 2 of 32 saddles came out over 4 kJ/mol lower. The largest fall in a barrier was 41 kJ/mol (13%). The reaction enthalpies moved by a mean of 0.1 kJ/mol (0.04%). That leaves out 1 whose repeat hadn't ended.", "products_less_reactants": {"enthalpy_at_298_K_kJ_per_mol": {"ωB97M-V": 81.9, "PBE0-D3(BJ)": 80.9, "r²SCAN-D4": 75.0, "ωB97M(2)": 90.8, "CCSD(T)": 81.3}, "agreement": "The 5 values agree on its sign. They span 16 kJ/mol, or 19% of ωB97M-V's.", "its_parts_kJ_per_mol": {"ωB97M-V electronic energy": 82.9, "spin–orbit shift": 0.0, "PBE0-D3(BJ) zero-point energy": 0.1, "heating to 298 K": -1.1}, "PBE0-D3(BJ)_entropy_at_298_K_J_per_mol_K": 36, "ωB97M-V_Gibbs_energy_at_1_bar_kJ_per_mol": {"298 K": 71, "500 K": 64, "700 K": 58}, "D3(BJ)_dispersion's_part_of_PBE0's_value_kJ_per_mol": 13.0}, "barrier": {"path": "One step, in the reactant's spin, in which one molecule of the co-reactant binds to the centre, and passes a hydrogen to the leaving ligand's donor atom. No other mechanism was searched, and one may be faster. Any complex of the two reactants isn't calculated here. Where a Lewis acid meets a base such as NH3 or H2O, the barrier from their complex can be higher by 100 kJ/mol or more.", "search": "It's the lowest found in 32 tries with the learned potential OrbMol-v2, refined in PBE0-D3(BJ). Only the potential's own saddle, which lies close by, was followed downhill to both sides.", "check_against_measurements": "This kind of step is unchecked, as the check had no such case. A check on 9 measured activation energies (of β-hydride elimination from alkyls of B, Al and Ga, and of the decay of SiH4, Si2H6 and GeH4) missed its marks, as only 5 gave a saddle in PBE0. With ωB97M-V added for such saddles, 9 of the same cases give one, and ωB97M-V is off by a mean of 10 kJ/mol (6.3%), and most on Si2H6, whose saddle lies under its products. Its changes between like molecules are 83% off, and too few are clear for a verdict.", "from_the_separate_reactants_to_the_saddle_without_tunnelling": {"enthalpy_at_298_K_kJ_per_mol": {"ωB97M-V": 144.5, "PBE0-D3(BJ)": 133.5, "r²SCAN-D4": 130.2, "ωB97M(2)": 156.2, "CCSD(T)": 148.8}, "agreement": "The 5 values agree on its sign. They span 26 kJ/mol, or 18% of ωB97M-V's.", "its_parts_kJ_per_mol": {"ωB97M-V electronic energy": 155.1, "spin–orbit shift": -0.1, "PBE0-D3(BJ) zero-point energy": -7.6, "heating to 298 K": -2.9}, "PBE0-D3(BJ)_entropy_at_298_K_J_per_mol_K": -142, "ωB97M-V_Gibbs_energy_at_1_bar_kJ_per_mol": {"298 K": 187, "500 K": 217, "700 K": 247}, "D3(BJ)_dispersion's_part_of_PBE0's_value_kJ_per_mol": -9.6}, "saddle_in_PBE0-D3(BJ)": {"imaginary_wavenumber_cm⁻¹": 1374, "breaking": [{"bond": "N–H", "length_Å": 1.373, "order": 0.38}, {"bond": "Rh–C", "length_Å": 2.43, "order": 0.19}], "forming": [{"bond": "C–H", "length_Å": 1.35, "order": 0.47}, {"bond": "Rh–N", "length_Å": 2.101, "order": 0.42}], "moving_hydrogen's_intrinsic_charge_e": 0.24, "centre's_intrinsic_charge_e": 0.84, "atoms_Å": "Rh 0.000 0.000 0.000; C -1.509 -0.255 -1.539; C -2.063 0.322 -0.376; C -1.543 1.525 0.126; H -1.845 -1.242 -1.836; H -1.202 0.381 -2.362; H -2.714 -0.274 0.254; H -1.204 2.298 -0.556; H -1.870 1.871 1.099; C -0.452 -1.566 1.340; C 0.185 -2.099 0.187; C 1.454 -1.632 -0.165; H -1.484 -1.841 1.529; H 0.132 -1.344 2.226; H -0.400 -2.654 -0.537; H 1.855 -1.858 -1.145; H 2.189 -1.398 0.594; C 1.320 1.565 -1.309; C 2.735 1.353 -1.675; C 3.192 0.514 -2.601; H 0.664 1.126 -2.061; H 1.066 2.626 -1.224; H 3.463 1.920 -1.097; H 2.517 -0.080 -3.209; H 4.253 0.395 -2.783; N 1.331 0.935 1.331; H 1.379 1.341 0.020; H 0.887 1.486 2.049; H 2.058 0.366 1.736"}}, "rates": {"method": "Transition-state theory for this one path, with no tunnelling or recrossing, for a free precursor molecule in 100 Pa of the co-reactant. It's capped where the step or its reverse would outrun the collisions of hard spheres 5 Å across. Where the two bind by over about 90 kJ/mol, most of the precursor can be held as their complex, and reacts more slowly than this. It's the forward rate alone, in the high-pressure limit, so a small molecule at a reactor's pressure can be far slower, and a surface far faster. The rates aren't checked against measurements, and an error of 10 kJ/mol changes one 8-fold at 300 °C. The methods share their entropies, whose error can be tenfold too, and isn't in the spread.", "200 °C": {"log10_of_the_rate_per_s": {"ωB97M-V": -13.5, "PBE0-D3(BJ)": -12.3, "r²SCAN-D4": -11.9, "ωB97M(2)": -14.8, "CCSD(T)": -14.0}, "spread_across_methods_in_powers_of_ten": 2.9, "in_ωB97M-V": {"set_by": "the saddle", "ΔH_kJ_per_mol": 146, "log10_of_the_prefactor_of_exp(−ΔH/RT)_per_s": 2.5}}, "300 °C": {"log10_of_the_rate_per_s": {"ωB97M-V": -10.7, "PBE0-D3(BJ)": -9.7, "r²SCAN-D4": -9.4, "ωB97M(2)": -11.8, "CCSD(T)": -11.1}, "spread_across_methods_in_powers_of_ten": 2.4, "in_ωB97M-V": {"set_by": "the saddle", "ΔH_kJ_per_mol": 146, "log10_of_the_prefactor_of_exp(−ΔH/RT)_per_s": 2.7}}, "400 °C": {"log10_of_the_rate_per_s": {"ωB97M-V": -8.7, "PBE0-D3(BJ)": -7.8, "r²SCAN-D4": -7.6, "ωB97M(2)": -9.6, "CCSD(T)": -9.0}, "spread_across_methods_in_powers_of_ten": 2.0, "in_ωB97M-V": {"set_by": "the saddle", "ΔH_kJ_per_mol": 148, "log10_of_the_prefactor_of_exp(−ΔH/RT)_per_s": 2.8}}}, "species": [{"species": "Rh(allyl)3", "name": "tris(allyl)rhodium", "formula": "C9H15Rh", "spin": "singlet", "spins_tried": ["singlet", "triplet", "quintet"], "starts_relaxed": {"by the learned potential": 54, "by DFT, until clearly higher": 5}, "in_PBE0-D3(BJ)": {"bonds_to_the_centre": [{"ligand": "allyl", "count": 2, "binds": "by 3 of its 3 possible donor atoms", "distances_Å": {"Rh–C": [2.123, 2.188, 2.199]}, "sum_of_those_bonds'_orders": 1.15, "ligand's_intrinsic_charge_e": -0.29}, {"ligand": "allyl", "count": 1, "binds": "by 3 of its 3 possible donor atoms", "distances_Å": {"Rh–C": [2.159, 2.199, 2.214]}, "sum_of_those_bonds'_orders": 1.09, "ligand's_intrinsic_charge_e": -0.24}], "angles_degrees": {"allyl–Rh–allyl": [117, 121, 123]}, "centre's_charge_e": {"intrinsic": 0.8, "Bader": 0.53}, "dipole_moment_D": 0.4, "highest_filled_level_eV": -5.99, "orbital_gap_eV": 5.68, "zero_point_energy_kJ_per_mol": 561.8, "entropy_at_298_K_J_per_mol_K": 432, "strongest_harmonic_infrared_bands_[cm⁻¹,km/mol]": [[552, 23], [929, 21], [3147, 44], [3152, 27], [3237, 40]], "atoms_Å": "Rh 0.000 0.000 0.000; C -0.925 1.067 1.672; C -1.582 1.341 0.456; C -2.160 0.294 -0.287; H -0.368 1.860 2.157; H -1.304 0.300 2.334; H -1.442 2.310 -0.012; H -2.658 -0.520 0.225; H -2.531 0.509 -1.282; C 0.153 -1.731 -1.373; C 0.521 -2.094 -0.071; C -0.383 -1.924 0.993; H 0.909 -1.728 -2.149; H -0.866 -1.863 -1.713; H 1.566 -2.280 0.151; H -0.024 -2.069 2.004; H -1.436 -2.128 0.843; C 0.834 1.337 -1.521; C 1.476 1.505 -0.281; C 2.141 0.416 0.313; H 1.264 0.684 -2.269; H 0.215 2.138 -1.908; H 1.271 2.391 0.310; H 2.671 -0.288 -0.320; H 2.528 0.520 1.319"}}, {"species": "NH3", "name": "ammonia", "formula": "H3N", "smiles": "N", "spin": "singlet"}, {"species": "Rh(allyl)2(NH2)", "name": "bis(allyl)(amido)rhodium", "formula": "C6H12NRh", "spin": "singlet", "spins_tried": ["singlet", "triplet", "quintet"], "starts_relaxed": {"by the learned potential": 46, "by DFT, until clearly higher": 9}, "in_PBE0-D3(BJ)": {"bonds_to_the_centre": [{"ligand": "allyl", "count": 2, "binds": "by 3 of its 3 possible donor atoms", "distances_Å": {"Rh–C": [2.119, 2.123, 2.172]}, "sum_of_those_bonds'_orders": 1.33, "ligand's_intrinsic_charge_e": -0.18}, {"ligand": "NH2", "count": 1, "distances_Å": {"Rh–N": 1.955}, "bond_order": 0.68, "relaxed_force_constant_N_per_m": 281, "ligand's_intrinsic_charge_e": -0.42}], "angles_degrees": {"N–Rh–allyl": [117], "allyl–Rh–allyl": [125]}, "centre's_charge_e": {"intrinsic": 0.78, "Bader": 0.65}, "dipole_moment_D": 1.35, "highest_filled_level_eV": -5.92, "orbital_gap_eV": 4.82, "zero_point_energy_kJ_per_mol": 443.2, "entropy_at_298_K_J_per_mol_K": 396, "strongest_harmonic_infrared_bands_[cm⁻¹,km/mol]": [[321, 25], [454, 77], [562, 87], [926, 25], [1547, 23]], "atoms_Å": "Rh 0.000 0.000 0.000; C -0.629 -1.409 1.529; C -0.168 -2.076 0.389; C 1.145 -1.787 -0.058; H 0.053 -1.191 2.343; H -1.680 -1.453 1.784; H -0.862 -2.603 -0.254; H 1.940 -1.628 0.663; H 1.467 -2.196 -1.010; C 0.581 1.602 -1.348; C 0.578 0.367 -2.004; C -0.624 -0.383 -1.992; H -0.303 2.228 -1.366; H 1.521 2.107 -1.165; H 1.511 -0.100 -2.297; H -1.580 0.123 -2.085; H -0.605 -1.395 -2.380; N -0.333 1.399 1.325; H -0.039 2.359 1.239; H -0.830 1.269 2.191"}}, {"species": "propene", "name": "propene", "formula": "C3H6", "smiles": "C=CC", "spin": "singlet"}], "run_times": ["search over shapes, conformers and spins, with the learned potential OrbMol-v2, 4 runs (4 to 25 atoms): 11 to 448 s each on 4 vCPUs (AMD EPYC).", "PBE0-D3(BJ) relaxations and vibrations, in the DFT code (25 atoms): 308 s on 16 vCPUs (AMD EPYC).", "single points in four functionals, with PBE0's charges and bond orders, in the DFT code, 2 runs (25 to 29 atoms): 114 to 174 s each on 16 vCPUs (AMD EPYC).", "PBE0-D3(BJ) relaxations and vibrations, in the DFT code, 2 runs (4 to 9 atoms): 7 to 12 s each on 4 vCPUs (AMD EPYC).", "single points in four functionals, with PBE0's charges and bond orders, in the DFT code, 2 runs (4 to 9 atoms): 15 to 27 s each on 4 vCPUs (AMD EPYC).", "PBE0-D3(BJ) relaxations and vibrations, in the DFT code (20 atoms): 650 s on 8 vCPUs (AMD EPYC).", "single points in four functionals, with PBE0's charges and bond orders, in the DFT code (20 atoms): 258 s on 8 vCPUs (AMD EPYC).", "PBE0 single points without and with spin–orbit coupling, in the DFT code, 3 runs (20 to 29 atoms): 16 to 33 s each on 8 vCPUs (AMD EPYC).", "CCSD(T) in a triple-zeta basis, and MP2 in a quadruple-zeta one, in the DFT code, 2 runs (25 to 29 atoms): 34 to 54 s each on one H200.", "PBE0 single points without and with spin–orbit coupling, in the DFT code, 2 runs (4 to 9 atoms): 3 to 4 s each on 4 vCPUs (AMD EPYC).", "CCSD(T) in a triple-zeta basis, and MP2 in a quadruple-zeta one, in the DFT code (4 atoms): 3 s on 4 vCPUs (AMD EPYC).", "CCSD(T) in a triple-zeta basis, and MP2 in a quadruple-zeta one, in the DFT code (20 atoms): 385 s on 32 vCPUs (AMD EPYC).", "CCSD(T) in a triple-zeta basis, and MP2 in a quadruple-zeta one, in the DFT code (9 atoms): 7 s on 8 vCPUs (AMD EPYC).", "search for the saddle point, with the learned potential OrbMol-v2 (29 atoms): 944 s on 4 vCPUs (AMD EPYC).", "PBE0-D3(BJ) saddle search and vibrations, in the DFT code (29 atoms): 166 s on 16 vCPUs (AMD EPYC)."]}